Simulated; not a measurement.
{"film": "amorphous In–Ga–Zn oxide (In:Ga:Zn = 5:1:6)", "defect": "an oxygen vacancy", "method": "Plane-wave PAW DFT in VASP 6.6.1, with the potentials In_d, Ga_d_GW, Zn, O and H, at 450 eV, in a periodic amorphous cell of about 72 metal atoms, made self-consistent at the one k-point (¼, ¼, ¼). Each run begins with a rough one in PBEsol, which in a charged cell gives a BRMIX warning, as it starts from neutral atoms. Every run is a single point at a structure that r²SCAN relaxed in our DFT code, in a cell that a learned potential had quenched. A defect's structure is a minimum from a search about one site. It needn't be the lowest there, nor its charge the stable one. The cell has one defect for about 100 O, and a uniform background cancels any charge. Its O are matched to the perfect film's by the least movement, which also names any vacant site, and a distance from the defect is from the nearest of that site and its H. The O K edge is the absorption of X-rays by one O's 1s electron, in the dipole approximation, as the mean of three polarisations. The cell is made self-consistent, without spin, with a whole 1s electron or half of one taken from that O and from the cell, in the meta-GGA r²SCAN or LAK. With that density held, the empty levels are found at four special k-points. A line's energy is its level, plus the cost in total energy of the whole hole in the same functional, plus one constant for each method, which puts crystalline ZnO's highest peak at 537.6 eV, the median of seven published spectra, which span 1.1 eV. Lines are Gaussians, 1 eV wide at half height, and there are no vibrations or excitations of a second electron. Everything is for 528 to 548 eV. The edge is where the cross-section first reaches 0.25 Mb, the mean energy is weighted by it, and a peak is a maximum that stands out by 3% of the highest. An initial-state shift is the depth of r²SCAN's 1s level with no hole, less the mean in the perfect cell. For that, the levels of the half of the atoms that lie furthest from the defect are aligned with the perfect cell's. The O is the hydroxyl's, or at a vacancy the one within 4 Å whose level the vacancy changes most, up or down. It's compared with the O at the same site of the perfect film. A film's spectrum would be the mean over all its O. In, Ga and Zn count as bonded to O within 2.65, 2.35 and 2.5 Å, and to H within 2.45, 2.2 and 2.25, and H to O within 1.3.", "film's_making": "The film is modelled by 7 cubic, periodic and stoichiometric cells of 162 atoms, with no surface and no hydrogen of their own. A learned potential cooled each from a melt, at 10 K/ps from 1,900 to 700 K, at no pressure. 1 more of this film's cells was dropped for beginning to crystallise. r²SCAN relaxed the cells to zero pressure, though a cube keeps a shear stress of about 1 GPa, and aged them: it put a vacancy (neutral, and +2) or a proton at each O, or a hydride beside each metal atom, relaxed, undid that and relaxed again, and kept any form that was over 0.04 eV lower with no O–O or metal–metal bond. A wider search can still find lower ones. A sputtered or ALD film isn't made so, and its structure may differ.", "known_errors": "At three sites in r²SCAN with a whole hole, a 3×3×3 mesh in place of the four k-points changed the cross-section by 1% on average, and moved the edge and peaks by at most 0.1 eV, though a faint peak can come or go. No larger cell was tried, and no second code has repeated a spectrum.", "lab_check": "Six measured peaks of crystalline β-Ga₂O₃, In₂O₃ and Mg(OH)₂ were compared with our nearest ones. On the scale that we had fixed beforehand, from the highest peaks of ZnO and MgO, r²SCAN's with a whole hole were 1.0 eV off on average, or 30% of the peaks' spacing, which misses our bar of 15%. That matched different peaks of MgO, so after seeing the spectra we set the scale here on ZnO alone. On it the miss is 0.5 eV (15%) with a whole hole in either functional, which is no fresh test. Half a hole does as well on the oxides, but gives no separate first peak in the hydroxide. The heights weren't checked, and we found no measured spectrum of a film like these or of a defect.", "series": "O K edges: oxygen vacancies in amorphous In–Ga–Zn oxide (In:Ga:Zn = 5:1:6)", "cell": {"name": "cell 4, site 115", "atoms_with_no_defect": "In30 Ga6 Zn36 O90", "side_Å": 12.75, "film's_density_g/cm³": 6.14}, "charge": "0", "metals_about_the_vacant_site_in_the_perfect_film": "InGaZn2", "atoms_within_4_Å_of_the_defect_or_described_below,_by_their_numbers_in_this_cell,_xyz_in_Å": "the vacant site: 0.00 0.00 0.00; Ga 32: 1.58 0.54 0.18; In 0: -0.38 -0.34 -1.70; Zn 65: -1.25 1.38 0.41; O 79: 0.57 2.16 0.84; O 123: 2.23 -1.24 0.46; O 141: -2.24 -0.08 1.36; Zn 55: 0.93 -2.62 0.04; O 72: -0.59 -2.52 -1.15; Zn 67: -0.98 -1.03 2.56; O 91: -0.48 -2.58 1.57; O 98: 2.52 1.32 -1.18; O 151: -2.45 -0.44 -1.85; O 157: 0.55 -0.03 3.25; O 148: -2.01 2.48 -1.11; O 111: -0.27 1.51 -3.07; O 101: 2.79 1.01 1.73; Zn 66: -3.39 -0.85 -0.19; O 135: 0.83 -1.25 -3.24; In 12: 1.16 1.90 2.90; Zn 53: 1.66 1.81 -2.91; O 84: -2.03 2.68 1.88", "about_this_form": ["In r²SCAN this form's highest filled level lies 0.3 to 0.7 eV under the conduction edge. "], "O": "atom 79", "is": "the most changed O within 4 Å", "neighbours_(and_how_many_O_each_metal_has)": "Ga at 2.02 Å (4 O), Zn at 2.03 Å (4 O), In at 2.14 Å (5 O), In at 2.15 Å (5 O)", "from_the_defect_Å": 2.39, "in_the_perfect_film": "In at 2.08 Å (5 O), Ga at 2.09 Å (5 O), In at 2.12 Å (5 O), Zn at 2.14 Å (5 O)", "moved_from_there_Å": 0.21, "initial-state_shift_in_r²SCAN_eV": 0.62, "of_which_the_change_from_the_perfect_film_eV": 0.53, "absorption_in_the_perfect_film": {"cross-section_in_Mb_at_every_0.5_eV_from_528_eV": {"r²SCAN, whole hole": "0.00 0.00 0.00 0.00 0.00 0.01 0.04 0.12 0.24 0.44 0.70 0.89 1.01 1.06 1.02 0.96 0.87 0.75 0.64 0.62 0.67 0.66 0.60 0.64 0.67 0.54 0.43 0.40 0.36 0.34 0.33 0.33 0.37 0.39 0.37 0.33 0.34 0.36 0.34 0.32 0.32", "r²SCAN, half a hole": "0.00 0.00 0.00 0.00 0.01 0.04 0.08 0.15 0.26 0.43 0.63 0.82 0.97 1.05 1.09 1.12 1.07 0.95 0.83 0.84 0.83 0.72 0.74 0.88 0.88 0.71 0.60 0.50 0.44 0.42 0.41 0.43 0.45 0.44 0.40 0.40 0.42 0.40 0.37 0.36 0.35", "LAK, whole hole": "0.00 0.00 0.00 0.00 0.00 0.01 0.05 0.12 0.24 0.45 0.68 0.87 1.00 1.06 1.00 0.92 0.84 0.72 0.62 0.60 0.65 0.63 0.57 0.60 0.64 0.54 0.42 0.39 0.35 0.33 0.33 0.32 0.35 0.38 0.36 0.33 0.33 0.35 0.33 0.31 0.32"}, "peaks_in_eV_(and_Mb)": {"r²SCAN, whole hole": "534.5 (1.06), 538.2 (0.68), 539.8 (0.67), 544.5 (0.39)", "r²SCAN, half a hole": "535.4 (1.12), 539.7 (0.91), 544.1 (0.45)", "LAK, whole hole": "534.5 (1.06), 538.1 (0.66), 539.9 (0.64), 544.6 (0.38)"}, "edge_eV": {"r²SCAN, whole hole": 532.04, "r²SCAN, half a hole": 531.97, "LAK, whole hole": 532.02}, "mean_energy_eV": {"r²SCAN, whole hole": 538.41, "r²SCAN, half a hole": 538.63, "LAK, whole hole": 538.39}}, "absorption_with_the_defect": {"cross-section_in_Mb_at_every_0.5_eV_from_528_eV": {"r²SCAN, whole hole": "0.00 0.00 0.00 0.00 0.00 0.02 0.08 0.17 0.30 0.51 0.88 1.18 1.10 0.87 0.77 0.71 0.66 0.64 0.64 0.66 0.71 0.69 0.60 0.56 0.56 0.55 0.50 0.45 0.40 0.37 0.36 0.35 0.34 0.37 0.39 0.37 0.35 0.36 0.36 0.35 0.36", "r²SCAN, half a hole": "0.00 0.00 0.00 0.00 0.03 0.08 0.14 0.21 0.33 0.57 0.89 1.13 1.15 1.06 0.96 0.87 0.80 0.77 0.75 0.81 0.86 0.78 0.71 0.70 0.72 0.69 0.63 0.54 0.49 0.47 0.44 0.42 0.43 0.44 0.43 0.41 0.41 0.40 0.39 0.40 0.42", "LAK, whole hole": "0.00 0.00 0.00 0.00 0.00 0.03 0.10 0.20 0.32 0.53 0.88 1.15 1.05 0.84 0.74 0.67 0.62 0.60 0.61 0.65 0.69 0.66 0.58 0.53 0.53 0.51 0.48 0.44 0.39 0.36 0.36 0.34 0.34 0.36 0.39 0.36 0.34 0.35 0.35 0.35 0.36"}, "peaks_in_eV_(and_Mb)": {"r²SCAN, whole hole": "533.6 (1.20), 538.1 (0.71), 545.0 (0.39)", "r²SCAN, half a hole": "533.8 (1.16), 537.9 (0.86)", "LAK, whole hole": "533.6 (1.16), 538.1 (0.70), 545.0 (0.39)"}, "edge_eV": {"r²SCAN, whole hole": 531.82, "r²SCAN, half a hole": 531.73, "LAK, whole hole": 531.73}, "mean_energy_eV": {"r²SCAN, whole hole": 538.42, "r²SCAN, half a hole": 538.48, "LAK, whole hole": 538.39}}, "change_from_the_perfect_film_eV": {"edge": {"r²SCAN, whole hole": -0.22, "r²SCAN, half a hole": -0.25, "LAK, whole hole": -0.29}, "mean energy": {"r²SCAN, whole hole": 0.01, "r²SCAN, half a hole": -0.14, "LAK, whole hole": 0.0}}, "run_times": ["r²SCAN ground state, with core levels and field gradients, in VASP, 2 runs (161 to 162 atoms): 504 to 558 s each on 16 vCPUs (AMD EPYC).", "r²SCAN single point with a core hole, and its absorption at that density, in VASP, 2 runs (161 to 162 atoms): 1,563 to 2,354 s each on 16 vCPUs (AMD EPYC).", "r²SCAN single point with half a core hole, and its absorption at that density, in VASP, 2 runs (161 to 162 atoms): 1,189 to 2,599 s each on 16 vCPUs (AMD EPYC, Intel Xeon).", "LAK single point with a core hole, and its absorption at that density, in VASP, 2 runs (161 to 162 atoms): 1,181 to 2,560 s each on 16 vCPUs (AMD EPYC).", "LAK ground state, with core levels and field gradients, in VASP, 2 runs (161 to 162 atoms): 572 to 701 s each on 16 vCPUs (Intel Xeon)."]}